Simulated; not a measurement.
{"step": "Hf(CH3O)(MeCp)2(NH3)* → Hf(CH3OH)(MeCp)2(NH2)*", "abbreviations": {"MeCp": "methylcyclopentadienyl, C6H7"}, "face": "HfN(100)", "about": "Part of a network of reactions for the thermal atomic layer deposition of HfN on itself. The slab was cut from the crystal at rev-vdW-DF2's lattice (a = 4.529 Å), and is 6.9 Å thick, with its lowest 50% of atoms held and Hf and N outermost. In rev-vdW-DF2 it had the lowest surface energy of 6 endings with the film's own formula, of 6 low-index faces that aren't polar, each in its smallest cell. In rev-vdW-DF2's tests of this slab with Cl, CO and an adatom, a finer k-mesh than the energies' moved an energy of adsorption by up to 0.02 eV (1.1%), a wider cell (where the site was the same) by 0.01 eV (0.6%), and more held layers by 0.07 eV (3.0%), where the percentages are of those energies' mean size. Its low work function can bring the program's warning of density in the vacuum, but 7.5 Å more vacuum moved the energies of NH₃, NH₂ and Br by at most 0.001 eV (0.1% of their binding). Vibrations are taken on a rigid slab, so by the reduced mass the stretch of a bond to one of its N, other than H's, can be a quarter or more too low.", "method": "Plane-wave PAW DFT in our DFT code. rev-vdW-DF2 made the structures and vibrations, from starts that learned potentials proposed, and r²SCAN+rVV10, optB88-vdW and RPBE are single points on those structures. optB88-vdW is close kin to rev-vdW-DF2, so their agreement shows little, and RPBE has no dispersion, so it binds large fragments too weakly. A star marks what is adsorbed. Each fragment is alone in its cell on a clean face, where a film that grows is crowded and rough. Energies are electronic, with no zero-point energy unless they say so. The slab is Hf60N60, with its lowest 60 atoms held, in a cell of 1.54 nm² by 30 Å, with a dipole correction. Its k-mesh is 2×2 shifted for structures and 3×3 shifted for energies, which are extrapolated from a Gaussian smearing of 0.2 eV. Each energy had a search for lower electronic states. rev-vdW-DF2's also tested for a magnet, and the other methods have spin only where it found one. Wavenumbers are with the slab held still, so by the reduced mass the stretch of a bond to one of its atoms is too low, by up to about half where that atom is much the lighter. Reactants and products are each at their lowest found, and apart, from runs that aren't among those timed here. Atoms count as bonded within 1.22 times the sum of their covalent radii plus 0.1 Å, and hollows of different stacking aren't told apart.", "search": "The learned potential PET-MAD began 18 scans and 40 guesses with the bonds half made, and refined the lowest, which it also tried at 24 other places. Another learned potential climbed from 32 copies of the lowest tops. DFT tried 4 of the lowest paths, and a lower one may exist. Moves between sites and conformers are taken to be faster than the step. One calculator jumped between all these structures, which is the likely cause of any warning on its trajectory's energy.", "known_errors": ["Against 15 barriers of small molecules on Ru, Rh, Ir and NiAl, derived from measurements (three are those of functionals that match molecular beams, one of them RPBE), the mean absolute error was 0.41 eV (46% of the mean size) in rev-vdW-DF2, 0.50 (55%) in r²SCAN+rVV10, 0.35 (39%) in optB88-vdW and 0.16 (18%) in RPBE. On average rev-vdW-DF2 put the 7 from the gas 0.56 eV (77%) too low, the 5 splittings on the surface 0.29 eV (31%) too low and the 3 recombinations 0.28 eV (22%) too high. In rev-vdW-DF2, 29 differences between them of over 0.2 eV (0.87 on average) were 58% off, and 86% had the right sign. So rev-vdW-DF2 missed our pass mark (0.2 eV and 25%, with differences under 50% off and 85% right in sign). RPBE met it. Trends between faces are barely tested. No measured case had a halogen, a precursor or a large ligand, or was on Mo or a silicide.", "In all 26 whole reactions that were checked against tabulated enthalpies (of metal halides, carbonyls and RuO₄), all four methods put the way from the gaseous precursor to the film too far uphill, by a mean 1.6 to 1.9 eV a molecule (47% to 57% of the mean size). Their spread doesn't show this error, and how it's shared among the steps is unknown.", "A random 162 steps were searched again on PET-MAD alone, about three times as hard and from another seed. In rev-vdW-DF2 its top was over 0.1 eV lower (about 14% of a typical barrier) in 24, and that much higher in 11. Only 10 of the lower ones were converged saddles that lead to the products, and those were at most 0.5 eV lower.", "As a test of the program alone, VASP made r²SCAN+rVV10 single points on the same structures for 1099 steps of smaller fragments without spin. Its barriers differed from our DFT code's by a mean 0.004 eV (0.6% of their mean size), and by at most 0.03."], "outcome": "On the lowest proposed path DFT couldn't converge this step's saddle, so the barrier is only an estimate, which may be too high or too low. The top is no stationary point: DFT relaxed it with its reacting coordinates held where PET-MAD's path was highest, and with springs on any other bond within the adsorbate that was about to part. ", "reaction_energy_eV": {"rev-vdW-DF2": 0.46, "r²SCAN+rVV10": 0.49, "optB88-vdW": 0.49, "RPBE": 0.43, "range": "0.06 eV, 13% of their mean size (0.03 eV without RPBE)", "signs": "agree"}, "in_rev-vdW-DF2": {"apart": {"Hf(CH3O)(MeCp)2(NH3)*": "Hf to 4 Hf and 1 N; C to 1 Hf (×2); O to 1 Hf; N to 1 Hf", "Hf(CH3OH)(MeCp)2(NH2)*": "Hf to 4 Hf and 1 N; C to 1 Hf (×2); H to 1 Hf; O to 1 Hf; N to 1 Hf"}, "at_the_top": {"bonds_to_the_slab_Å": {"Hf1–N(s)": [2.33], "Hf1–Hf(s)": [3.3, 3.42, 3.45, 3.58], "C7–Hf(s)": [2.75], "H8–Hf(s)": [2.34], "C22–Hf(s)": [2.45], "O32–Hf(s)": [2.3], "N33–Hf(s)": [2.2]}, "own_bonds_Å": {"Hf1–C6": 2.67, "C2–C6": 1.49, "Hf1–C7": 2.51, "C6–C7": 1.44, "Hf1–C9": 2.46, "C7–C9": 1.44, "Hf1–C11": 2.49, "C9–C11": 1.41, "Hf1–C13": 2.6, "C6–C13": 1.4, "C11–C13": 1.44, "C15–C19": 1.5, "C19–C20": 1.37, "Hf1–C22": 2.73, "C20–C22": 1.48, "Hf1–C24": 2.25, "C22–C24": 1.53, "Hf1–C26": 2.45, "C19–C26": 1.46, "C24–C26": 1.49, "Hf1–O32": 2.6, "C28–O32": 1.45, "Hf1–N33": 2.21, "Hf1–H36": 2.17}, "bader_charge_e": -0.81, "bader_charges_e": {"Hf1": 1.97, "C2": 0.03, "C6": -0.08, "C7": -0.33, "C9": -0.16, "C11": -0.14, "C13": -0.14, "C15": 0.03, "C19": -0.03, "C20": -0.1, "C22": -0.41, "C24": -0.4, "C26": -0.22, "C28": 0.46, "O32": -1.19, "N33": -1.3}, "work_function_eV": {"clean": 2.87, "with_it": 2.84}, "d_band_centre_of_the_bonded_atoms_when_clean_eV": 1.44, "largest_move_of_a_slab_atom_Å": 0.21, "structure_Å": "Hf1 0.00 0.00 2.52; C2 -3.62 -0.84 3.45; H3 -3.60 -1.61 4.23; H4 -4.56 -0.28 3.56; H5 -3.65 -1.33 2.46; C6 -2.46 0.10 3.56; C7 -2.21 1.19 2.66; H8 -2.97 1.56 1.96; C9 -1.20 2.02 3.26; H10 -0.85 2.96 2.85; C11 -0.76 1.39 4.44; H12 -0.01 1.76 5.13; C13 -1.54 0.19 4.61; H14 -1.46 -0.50 5.45; C15 3.70 0.85 4.90; H16 3.75 0.58 5.96; H17 3.24 1.85 4.86; H18 4.73 0.95 4.52; C19 2.92 -0.15 4.11; C20 3.33 -0.84 3.00; H21 4.33 -0.77 2.57; C22 2.19 -1.62 2.45; H23 2.45 -2.64 2.09; C24 1.14 -1.65 3.55; H25 0.98 -2.62 4.06; C26 1.52 -0.48 4.38; H27 1.12 -0.34 5.38; C28 -1.73 -3.39 3.02; H29 -2.77 -3.52 2.68; H30 -1.70 -3.12 4.08; H31 -1.19 -4.33 2.86; O32 -1.12 -2.33 2.24; N33 1.47 1.61 2.17; H34 2.41 1.25 2.41; H35 1.33 2.45 2.73; H36 -0.27 -2.15 2.73; Hf(s) -1.21 -2.19 -0.05; Hf(s) 1.16 1.76 -0.01; Hf(s) 1.93 -1.38 0.02; Hf(s) -2.00 0.96 -0.07; N(s) -0.03 -0.21 0.21"}}, "run_times": ["a search for a fragment's poses with the learned potential PET-MAD (156 atoms): 2,213 s on 16 vCPUs (Intel Xeon).", "a search for a step's saddles with the learned potential PET-MAD (156 atoms): 3,816 s on 16 vCPUs (Intel Xeon).", "rev-vdW-DF2 search for a saddle and its ends in our DFT code, with the learned potential PET-MAD choosing the steps, 2 runs (156 atoms): 940 to 13,868 s each on 16 vCPUs (Intel Xeon).", "rev-vdW-DF2 relaxation of a slab in our DFT code (120 atoms): 125 s on 16 vCPUs (AMD EPYC).", "a run of our DFT code that needed more memory, 2 runs (120 to 156 atoms): 367 to 376 s each on 16 vCPUs (AMD EPYC, Intel Xeon).", "rev-vdW-DF2 single point on a slab in our DFT code, with a search for lower electronic states, 2 runs (120 to 156 atoms): 628 to 829 s each on 32 vCPUs (AMD EPYC).", "r²SCAN+rVV10 single point on a slab in our DFT code, with a search for lower electronic states, 2 runs (120 to 156 atoms): 958 to 1,125 s each on 16 vCPUs (Intel Xeon).", "optB88-vdW single point on a slab in our DFT code, with a search for lower electronic states, 2 runs (120 to 156 atoms): 251 to 807 s each on 16 vCPUs (AMD EPYC, Intel Xeon).", "RPBE single point on a slab in our DFT code, with a search for lower electronic states, 2 runs (120 to 156 atoms): 259 to 273 s each on 16 vCPUs (AMD EPYC, Intel Xeon).", "rev-vdW-DF2 single point on a slab in our DFT code, with a search for lower electronic states (120 atoms): 211 s on 16 vCPUs (Intel Xeon).", "searches for saddles and their ends with a learned potential, and not DFT (156 atoms): 30 s on one shared H100.", "rev-vdW-DF2 force constants of an adsorbate by finite differences in our DFT code, 6 runs (156 atoms): 2,010 to 4,502 s each on 16 vCPUs (AMD EPYC, Intel Xeon)."]}